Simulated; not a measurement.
{"formula": "Tl2P2S6", "space_group": "Immm", "property": "effective masses", "method": {"name": "r²SCAN without spin–orbit coupling or phonons, as the bare bands' conductivity masses, averaged over each edge's carriers at 300 K", "program": "The DFT code and BoltzTraP2 26.3.1", "known_error": "In our tests against HSE06 with spin–orbit coupling, r²SCAN's mean masses were 8% off for the electrons of 12 semiconductors and 13% off for the holes of nine, which were mostly too light."}, "notes": ["A carrier's mass is the harmonic mean over directions.", "The distance to the next band is the least at one k-point, among the states within 0.1 eV of the edge.", "Coordinates of k are in the reciprocal axes of the conventional cell.", "The remaining notes are on the crystal's structure and ground state.", "The gap in r²SCAN is typically 20 to 30% too narrow, by our tests."], "structure": {"cell": {"a": 6.982, "b": 8.075, "c": 9.08}, "sites": [["Tl", "4g", 0, 0.2592, 0], ["P", "4i", 0, 0, 0.3374], ["S", "4h", 0, 0.1927, 0.5], ["S", "8m", 0.2406, 0, 0.2227]], "relaxed_in": "r²SCAN", "starting_structure": "a measured one from the Crystallography Open Database"}, "values": {"electron_mass_mₑ": 1.1, "electron_masses_by_direction_mₑ": {"along c": 0.76, "along a": 0.79, "along b": 4.5}, "electron_density_of_states_mass_mₑ": 2.5, "effective_density_of_conduction_states_at_300_K_per_cm3": 1e+20, "conduction_bottom_at": "zone-boundary point k = (0, 0.5, 0.5)", "distance_to_the_next_conduction_band_eV": 0.7, "hole_mass_mₑ": 1.7, "hole_masses_by_direction_mₑ": {"along c": 1.0, "along a": 1.3, "along b": 36}, "hole_density_of_states_mass_mₑ": 4.9, "effective_density_of_valence_states_at_300_K_per_cm3": 2.7e+20, "valence_top_at": "near k = (0, 0, 0.41)", "distance_to_the_next_valence_band_eV": 0.16}, "ground_state": {"method": "r²SCAN", "program": "dft", "energy_above_hull_meV_per_atom": 0, "magnetic_order": "none"}, "notes_on_the_results": {"notes": ["The valence band comes within 0.02 eV of its top at the zone-boundary point k = (0, 0.5, 0.5) too."]}, "run_times": {"this_property": ["r²SCAN single point with band energies, 2 runs (10 atoms, 45 k-points): 4 s (bands at 1 k-point) and 14 s (bands at 46 k-points) on 4 vCPUs (AMD EPYC).", "r²SCAN single point with band energies, 4 runs (10 atoms, 45 k-points): from 8 s (bands at 252 k-points) to 12 s (bands at 320 k-points) on 16 vCPUs (AMD EPYC), summing to 39 s.", "BoltzTraP2, band interpolation and Boltzmann transport (10 atoms, 6 bands, 533 irreducible k-points): 8 s on 4 vCPUs (AMD EPYC).", "Together these used 12 vCPU-minutes."]}}